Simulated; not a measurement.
{"formula": "TiNb3", "space_group": "P4/mmm", "property": "optical response and colour of a metal", "method": {"name": "r²SCAN", "program": "dft", "known_error": "In our tests on 21 metals, its reflectance near 633 nm missed the measured one by 4 percentage points in the median, but by 19 to 28 in copper, TiN and AuAl₂, and in an earlier test by 38 in VN."}, "notes": ["The spectrum is that of independent particles, without local fields or spin–orbit coupling. The free electrons' damping isn't calculated, but taken as 0.1 eV. The transitions between bands are smeared by 0.1 eV, and their lifetimes, which would smooth peaks and dips, are left out.", "A reflectance is a flat surface's at normal incidence, and the colour is that of its mirror reflection in daylight. They and ε are means over polarisations. The film is free-standing and has that mean ε, and the sunlight is AM1.5G. The sphere is far smaller than the wavelength, and a value for a range is a mean over photon energy.", "These are the figures of the magnetic order that is given, and can change much with that order. The plasma energy and colour can be far off if the moments are false.", "The lowest plasmon is taken as the first energy at which ε₁ rises through zero with an ε₂ under 2, or under 5 if that zero is sharp. The strongest peak of energy loss can lie far higher. Over 8 eV ε₁ often grazes zero, so the plasmon can be many eV wide, and another zero could have counted. Its energy hasn't been tested against measurement.", "The remaining notes are on the crystal's structure and ground state.", "r²SCAN can give a metal moments that are too large, or that the real one lacks, and can choose the wrong order."], "values": {"unscreened_plasma_energy_of_free_electrons_eV": 6.19, "least_unscreened_plasma_energy_over_polarisations_eV": 5.82, "polarisation_of_plasmon_and_onset": "none, as they are those of the mean ε", "lowest_plasmon_eV": 10.54, "interband_onset_eV": null, "reflectance_percent": {"450 nm": 53, "550 nm": 51, "633 nm": 56, "650 nm": 58}, "permittivity_at_633_nm": {"ε1": -4.8, "ε2": 15}, "interband_ε2": {"0.5 eV": 129, "0.75 eV": 71, "1 eV": 35, "1.25 eV": 25, "1.5 eV": 19, "2 eV": 15, "3 eV": 18, "5 eV": 14}, "plasmonic_quality_−ε1/ε2_at_633_nm": 0.31, "colour_CIELAB": {"L*": 77, "a*": 4, "b*": -1, "C*": 4}, "sunlight_absorbed_by_an_opaque_piece_percent": 32, "daylight_through_a_10_nm_film_percent": 26, "width_of_hyperbolic_range_eV": 0.0, "absorption_of_a_small_sphere_in_water_um2_per_um3": {"400 to 700 nm": 14, "700 to 1350 nm": 3.8}, "mean_interband_ε2_from_800_to_2500_nm": 49}, "structure": {"cell": {"a": 3.306, "c": 6.54}, "sites": [["Ti", "1a", 0, 0, 0], ["Nb", "1b", 0, 0, 0.5], ["Nb", "2h", 0.5, 0.5, 0.2557]], "relaxed_in": "r²SCAN", "starting_structure": "a calculated one from the Alexandria database"}, "ground_state": {"method": "r²SCAN", "program": "dft", "energy_above_hull_meV_per_atom": 41, "magnetic_order": "antiferromagnetic"}, "notes_on_the_results": {"notes": ["The free electrons' plasma energy is 6.19 eV (6.4 across c and 5.8 along c). The mean ε₁ first rises through zero at 2.27 eV, but with an ε₂ of 17 that is too damped to count as a plasmon. The lowest zero that is sharp, or has little loss, is the plasmon at 10.54 eV.", "Up to 8 eV, the mean ε₂ of the transitions between bands has local peaks of 19 at 2.7 eV, 22 at 4.5 eV and 4.7 at 7.7 eV. It is already over 1 at 0.3 eV, the lowest energy that is looked at, so no onset is given. A clear window, in which it stays under 1 just above the plasmon, is looked for only where the plasmon lies under 5 eV.", "At 633 nm, depending on the polarisation, it reflects 54% across c and 60% along c, a contrast of 6 points.", "The absorption of a small sphere of it in water has no strong, clear peak between 0.5 and 5 eV, but rises to 30 μm² per μm³ by 5 eV. The sphere's plasmon needs ε₁ near −3.5 and a small ε₂.", "From 2.21 eV to 2.81 eV, ε₁ is negative for one polarisation and positive for another, and that is the widest of several such stretches. But to count as hyperbolic it has to be larger in size than ε₂ in both, and no such range is 0.05 eV wide. Within that stretch it comes nearest at 2.70 eV, where ε is 1.1 + 20i across c and −0.96 + 18i along c."]}, "run_times": {"this_property": ["r²SCAN single point with independent-particle optics (8 atoms, 1,372 k-points, 139 bands, k·p interpolation between the k-points, spin-polarised): 49 s on 16 vCPUs (AMD EPYC)."]}}